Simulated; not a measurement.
{"material": "amorphous Ta₀.₈Sr₀.₂O₂.₂ on GaN", "family": "amorphous insulators on GaN and silicon carbide", "design": {"channel": "GaN", "host": "Ta", "guest": "Sr", "share": 0.2, "nitrogen": 0}, "what": "one periodic stack of amorphous Ta₀.₈Sr₀.₂O₂.₂ and GaN(0001), with two interfaces", "formula": "Ga120Sr6Ta24H18N120O75", "method": "Quenched from the melt with the learned potential PET-MAD, and partly relaxed in r²SCAN with the channel's inner planes held. The barriers use this stack's line-up, HSE06 edges for the channel, and dielectric-dependent PBE0 edges for the vibrating glass. The channel is two mirrored halves, whose backs are capped with hydrogen and face each other across a gap.", "check_against_measurements": {"summary": "Barriers for holes were compared with 18 photoemission values from three groups, mostly of simple oxides on GaN. A change of insulator within one group's values was 0.63 eV off, against 1.03 eV for predicting no change, but among the metal oxides alone it was hardly better than predicting no change. Barriers for electrons failed the same check (1.6 eV off, no better than no change), and oxynitrides, the interface's own dipole and the other properties are unchecked.", "properties": {"barrier for holes": {"bar": "missed, with an error in a change of 0.63 eV, where 0.5 was allowed and predicting no change gives 1.03", "least_change_taken_as_resolved": "0.65 eV"}}, "failed": {"barrier for electrons": "an error in a change of 1.63 eV, against a bar of 0.50 and 1.60 for predicting no change"}}, "known_limit": "Against 12 measured cases on GaN and SiC, ten of this method's conduction edges were within about 0.8 eV, as often high as low. MgO's was about 3 eV too low, and that of an oxide of Al and Ti 1.5 eV too high. So a change in the barrier for electrons between insulators was no better than predicting none.", "caveats": ["By our own rule, a cell is partly crystallised if its cations' strongest Bragg peak is over half a perfect crystal's. Glassy ones have 0.15 to 0.4 of it, and some lie between.", "The hybrid's gaps of these glasses can miss those of real films by about 2 eV either way. Silica's is 9.9 eV against a measured 8.9 (Afanas'ev and Stesmans, 2000), and MgO's barriers on GaN are 2.3 eV for holes and 0.1 for electrons, against a measured 1.2 and 2.8 (Supardan and colleagues, 2019)."], "against_photoemission": "This very pair wasn't compared. In the check's Ta₂O₅ on GaN, the insulator's conduction edge over the channel's valence edge is 0.78 eV above one group's measured value, and the barrier for holes is 0.44 eV above one group's measured value. This design may miss by another amount.", "quench_ps": 13.8, "partly_crystallised": false, "strongest_bragg_peak_of_the_cations": 0.27, "barriers_ev": {"electrons": 1.467, "holes": 1.28}, "r2scan_gap_at_one_k_point_ev": 2.416, "largest_force_left_ev_angstrom": 0.051, "structure_from_learned_potential": {"lattice_angstrom": [[9.567, 5.524, 0.0], [-9.567, 5.524, 0.0], [0.0, 0.0, 46.335]], "sites_fractional": [["Ga", 0.999, 0.5008, 0.6063], ["Ga", 0.1639, 0.8346, 0.6059], ["Ga", 0.9983, 0.0, 0.6061], ["Ga", 0.1607, 0.3369, 0.6096], ["Ga", 0.3356, 0.6727, 0.6054], ["Ga", 0.3313, 0.1692, 0.6041], ["Ga", 0.501, 0.5044, 0.6043], ["Ga", 0.6679, 0.8349, 0.605], ["Ga", 0.5003, 0.0009, 0.6046], ["Ga", 0.6709, 0.3399, 0.6021], ["Ga", 0.8325, 0.6695, 0.604], ["Ga", 0.8321, 0.1665, 0.6051], ["N", 0.1656, 0.6679, 0.5924], ["N", 0.3319, 0.0011, 0.5917], ["N", 0.1647, 0.1716, 0.5933], ["N", 0.3295, 0.5007, 0.5931], ["N", 0.503, 0.8373, 0.591], ["N", 0.4997, 0.3361, 0.591], ["N", 0.6669, 0.6693, 0.5903], ["N", 0.8339, 0.0012, 0.5911], ["N", 0.6668, 0.1693, 0.591], ["N", 0.8367, 0.505, 0.5906], ["N", 0.9991, 0.8357, 0.5909], ["N", 0.9983, 0.3348, 0.5921], ["Ga", 0.1662, 0.6667, 0.55], ["Ga", 0.3329, 0.9997, 0.5496], ["Ga", 0.1656, 0.1677, 0.5504], ["Ga", 0.3318, 0.4994, 0.5504], ["Ga", 0.5008, 0.8338, 0.5493], ["Ga", 0.4998, 0.3338, 0.549], ["Ga", 0.667, 0.6674, 0.5489], ["Ga", 0.8336, 0.9999, 0.5495], ["Ga", 0.6671, 0.1665, 0.5491], ["Ga", 0.8347, 0.5012, 0.5489], ["Ga", 0.0, 0.834, 0.5494], ["Ga", 0.0003, 0.3335, 0.5501], ["N", 0.0, 0.5, 0.5357], ["N", 0.1667, 0.8333, 0.5357], ["N", 0.0, 0.0, 0.5357], ["N", 0.1667, 0.3333, 0.5357], ["N", 0.3333, 0.6667, 0.5357], ["N", 0.3333, 0.1667, 0.5357], ["N", 0.5, 0.5, 0.5357], ["N", 0.6667, 0.8333, 0.5357], ["N", 0.5, 0.0, 0.5357], ["N", 0.6667, 0.3333, 0.5357], ["N", 0.8333, 0.6667, 0.5357], ["N", 0.8333, 0.1667, 0.5357], ["Ga", 0.0, 0.5, 0.4934], ["Ga", 0.1667, 0.8333, 0.4934], ["Ga", 0.0, 0.0, 0.4934], ["Ga", 0.1667, 0.3333, 0.4934], ["Ga", 0.3333, 0.6667, 0.4934], ["Ga", 0.3333, 0.1667, 0.4934], ["Ga", 0.5, 0.5, 0.4934], ["Ga", 0.6667, 0.8333, 0.4934], ["Ga", 0.5, 0.0, 0.4934], ["Ga", 0.6667, 0.3333, 0.4934], ["Ga", 0.8333, 0.6667, 0.4934], ["Ga", 0.8333, 0.1667, 0.4934], ["N", 0.1667, 0.6667, 0.4796], ["N", 0.3333, 1.0, 0.4796], ["N", 0.1667, 0.1667, 0.4796], ["N", 0.3333, 0.5, 0.4796], ["N", 0.5, 0.8333, 0.4796], ["N", 0.5, 0.3333, 0.4796], ["N", 0.6667, 0.6667, 0.4796], ["N", 0.8333, 1.0, 0.4796], ["N", 0.6667, 0.1667, 0.4796], ["N", 0.8333, 0.5, 0.4796], ["N", 0.0, 0.8333, 0.4796], ["N", 1.0, 0.3333, 0.4796], ["Ga", 0.1667, 0.6667, 0.4374], ["Ga", 0.3333, 1.0, 0.4374], ["Ga", 0.1667, 0.1667, 0.4374], ["Ga", 0.3333, 0.5, 0.4374], ["Ga", 0.5, 0.8333, 0.4374], ["Ga", 0.5, 0.3333, 0.4374], ["Ga", 0.6667, 0.6667, 0.4374], ["Ga", 0.8333, 1.0, 0.4374], ["Ga", 0.6667, 0.1667, 0.4374], ["Ga", 0.8333, 0.5, 0.4374], ["Ga", 0.0, 0.8333, 0.4374], ["Ga", 1.0, 0.3333, 0.4374], ["N", 0.0, 0.5, 0.4236], ["N", 0.1667, 0.8333, 0.4236], ["N", 0.0, 0.0, 0.4236], ["N", 0.1667, 0.3333, 0.4236], ["N", 0.3333, 0.6667, 0.4236], ["N", 0.3333, 0.1667, 0.4236], ["N", 0.5, 0.5, 0.4236], ["N", 0.6667, 0.8333, 0.4236], ["N", 0.5, 0.0, 0.4236], ["N", 0.6667, 0.3333, 0.4236], ["N", 0.8333, 0.6667, 0.4236], ["N", 0.8333, 0.1667, 0.4236], ["Ga", 0.0, 0.5, 0.3813], ["Ga", 0.1667, 0.8333, 0.3813], ["Ga", 0.0, 0.0, 0.3813], ["Ga", 0.1667, 0.3333, 0.3813], ["Ga", 0.3333, 0.6667, 0.3813], ["Ga", 0.3333, 0.1667, 0.3813], ["Ga", 0.5, 0.5, 0.3813], ["Ga", 0.6667, 0.8333, 0.3813], ["Ga", 0.5, 0.0, 0.3813], ["Ga", 0.6667, 0.3333, 0.3813], ["Ga", 0.8333, 0.6667, 0.3813], ["Ga", 0.8333, 0.1667, 0.3813], ["N", 0.1667, 0.6667, 0.3675], ["N", 0.3333, 1.0, 0.3675], ["N", 0.1667, 0.1667, 0.3675], ["N", 0.3333, 0.5, 0.3675], ["N", 0.5, 0.8333, 0.3675], ["N", 0.5, 0.3333, 0.3675], ["N", 0.6667, 0.6667, 0.3675], ["N", 0.8333, 1.0, 0.3675], ["N", 0.6667, 0.1667, 0.3675], ["N", 0.8333, 0.5, 0.3675], ["N", 0.0, 0.8333, 0.3675], ["N", 1.0, 0.3333, 0.3675], ["H", 0.3333, 1.0, 0.3455], ["H", 0.1667, 0.1667, 0.3455], ["H", 0.3333, 0.5, 0.3455], ["H", 0.5, 0.8333, 0.3455], ["H", 0.6667, 0.6667, 0.3455], ["H", 0.6667, 0.1667, 0.3455], ["H", 0.8333, 0.5, 0.3455], ["H", 0.0, 0.8333, 0.3455], ["H", 1.0, 0.3333, 0.3455], ["Ga", 0.9986, 0.4987, 0.9995], ["Ga", 0.1639, 0.8316, 0.0002], ["Ga", 0.9983, 0.9989, 0.0002], ["Ga", 0.1635, 0.3309, 0.002], ["Ga", 0.3251, 0.6575, 0.999], ["Ga", 0.334, 0.1717, 0.9986], ["Ga", 0.4992, 0.5013, 0.0021], ["Ga", 0.6676, 0.8377, 0.9965], ["Ga", 0.4988, 0.9971, 0.0067], ["Ga", 0.6654, 0.3342, 0.0009], ["Ga", 0.8334, 0.665, 0.9968], ["Ga", 0.8332, 0.1676, 0.0008], ["N", 0.1641, 0.6661, 0.0135], ["N", 0.3324, 0.0021, 0.0127], ["N", 0.166, 0.1638, 0.0138], ["N", 0.3309, 0.4978, 0.0152], ["N", 0.494, 0.8269, 0.0131], ["N", 0.4996, 0.3333, 0.0144], ["N", 0.6696, 0.671, 0.0122], ["N", 0.8328, 0.0008, 0.0136], ["N", 0.6639, 0.1653, 0.0147], ["N", 0.8335, 0.5015, 0.0135], ["N", 0.9973, 0.8314, 0.0137], ["N", 0.9973, 0.3339, 0.0151], ["Ga", 0.1663, 0.6661, 0.0557], ["Ga", 0.3316, 0.0005, 0.0562], ["Ga", 0.1664, 0.166, 0.0559], ["Ga", 0.333, 0.4998, 0.0566], ["Ga", 0.4996, 0.8303, 0.056], ["Ga", 0.4999, 0.3332, 0.0562], ["Ga", 0.6686, 0.6682, 0.0549], ["Ga", 0.8332, 0.9997, 0.0556], ["Ga", 0.668, 0.168, 0.057], ["Ga", 0.8343, 0.5015, 0.0555], ["Ga", 0.9986, 0.8324, 0.0556], ["Ga", 0.9997, 0.3339, 0.0564], ["N", 0.0, 0.5, 0.0699], ["N", 0.1667, 0.8333, 0.0699], ["N", 0.0, 0.0, 0.0699], ["N", 0.1667, 0.3333, 0.0699], ["N", 0.3333, 0.6667, 0.0699], ["N", 0.3333, 0.1667, 0.0699], ["N", 0.5, 0.5, 0.0699], ["N", 0.6667, 0.8333, 0.0699], ["N", 0.5, 0.0, 0.0699], ["N", 0.6667, 0.3333, 0.0699], ["N", 0.8333, 0.6667, 0.0699], ["N", 0.8333, 0.1667, 0.0699], ["Ga", 0.0, 0.5, 0.1121], ["Ga", 0.1667, 0.8333, 0.1121], ["Ga", 0.0, 0.0, 0.1121], ["Ga", 0.1667, 0.3333, 0.1121], ["Ga", 0.3333, 0.6667, 0.1121], ["Ga", 0.3333, 0.1667, 0.1121], ["Ga", 0.5, 0.5, 0.1121], ["Ga", 0.6667, 0.8333, 0.1121], ["Ga", 0.5, 0.0, 0.1121], ["Ga", 0.6667, 0.3333, 0.1121], ["Ga", 0.8333, 0.6667, 0.1121], ["Ga", 0.8333, 0.1667, 0.1121], ["N", 0.1667, 0.6667, 0.1259], ["N", 0.3333, 1.0, 0.1259], ["N", 0.1667, 0.1667, 0.1259], ["N", 0.3333, 0.5, 0.1259], ["N", 0.5, 0.8333, 0.1259], ["N", 0.5, 0.3333, 0.1259], ["N", 0.6667, 0.6667, 0.1259], ["N", 0.8333, 1.0, 0.1259], ["N", 0.6667, 0.1667, 0.1259], ["N", 0.8333, 0.5, 0.1259], ["N", 0.0, 0.8333, 0.1259], ["N", 1.0, 0.3333, 0.1259], ["Ga", 0.1667, 0.6667, 0.1682], ["Ga", 0.3333, 1.0, 0.1682], ["Ga", 0.1667, 0.1667, 0.1682], ["Ga", 0.3333, 0.5, 0.1682], ["Ga", 0.5, 0.8333, 0.1682], ["Ga", 0.5, 0.3333, 0.1682], ["Ga", 0.6667, 0.6667, 0.1682], ["Ga", 0.8333, 1.0, 0.1682], ["Ga", 0.6667, 0.1667, 0.1682], ["Ga", 0.8333, 0.5, 0.1682], ["Ga", 0.0, 0.8333, 0.1682], ["Ga", 1.0, 0.3333, 0.1682], ["N", 0.0, 0.5, 0.182], ["N", 0.1667, 0.8333, 0.182], ["N", 0.0, 0.0, 0.182], ["N", 0.1667, 0.3333, 0.182], ["N", 0.3333, 0.6667, 0.182], ["N", 0.3333, 0.1667, 0.182], ["N", 0.5, 0.5, 0.182], ["N", 0.6667, 0.8333, 0.182], ["N", 0.5, 0.0, 0.182], ["N", 0.6667, 0.3333, 0.182], ["N", 0.8333, 0.6667, 0.182], ["N", 0.8333, 0.1667, 0.182], ["Ga", 0.0, 0.5, 0.2242], ["Ga", 0.1667, 0.8333, 0.2242], ["Ga", 0.0, 0.0, 0.2242], ["Ga", 0.1667, 0.3333, 0.2242], ["Ga", 0.3333, 0.6667, 0.2242], ["Ga", 0.3333, 0.1667, 0.2242], ["Ga", 0.5, 0.5, 0.2242], ["Ga", 0.6667, 0.8333, 0.2242], ["Ga", 0.5, 0.0, 0.2242], ["Ga", 0.6667, 0.3333, 0.2242], ["Ga", 0.8333, 0.6667, 0.2242], ["Ga", 0.8333, 0.1667, 0.2242], ["N", 0.1667, 0.6667, 0.238], ["N", 0.3333, 1.0, 0.238], ["N", 0.1667, 0.1667, 0.238], ["N", 0.3333, 0.5, 0.238], ["N", 0.5, 0.8333, 0.238], ["N", 0.5, 0.3333, 0.238], ["N", 0.6667, 0.6667, 0.238], ["N", 0.8333, 1.0, 0.238], ["N", 0.6667, 0.1667, 0.238], ["N", 0.8333, 0.5, 0.238], ["N", 0.0, 0.8333, 0.238], ["N", 1.0, 0.3333, 0.238], ["H", 0.3333, 1.0, 0.26], ["H", 0.1667, 0.1667, 0.26], ["H", 0.3333, 0.5, 0.26], ["H", 0.5, 0.8333, 0.26], ["H", 0.6667, 0.6667, 0.26], ["H", 0.6667, 0.1667, 0.26], ["H", 0.8333, 0.5, 0.26], ["H", 0.0, 0.8333, 0.26], ["H", 1.0, 0.3333, 0.26], ["O", 0.4089, 0.9212, 0.7733], ["Ta", 0.837, 0.5096, 0.6718], ["Ta", 0.8207, 0.3307, 0.9382], ["O", 0.2843, 0.416, 0.7849], ["Ta", 0.0186, 0.8521, 0.6718], ["Sr", 0.8463, 0.0364, 0.9269], ["O", 0.6582, 0.8658, 0.9589], ["Ta", 0.8405, 0.1036, 0.7906], ["O", 0.827, 0.7989, 0.9126], ["O", 0.5174, 0.7251, 0.7729], ["O", 0.4694, 0.2613, 0.9028], ["Ta", 0.3568, 0.6981, 0.6823], ["O", 0.5892, 0.5265, 0.9144], ["O", 0.7862, 0.0077, 0.8754], ["O", 0.2259, 0.4809, 0.8524], ["O", 0.9886, 0.9843, 0.6459], ["O", 0.0038, 0.7254, 0.902], ["O", 0.3839, 0.1475, 0.7509], ["O", 0.3596, 0.9751, 0.8844], ["O", 0.6722, 0.3483, 0.6431], ["Ta", 0.1679, 0.4021, 0.7535], ["O", 0.9916, 0.9808, 0.9601], ["O", 0.8627, 0.6749, 0.9566], ["O", 0.0389, 0.3674, 0.7211], ["O", 0.5048, 0.1916, 0.6975], ["O", 0.3768, 0.8406, 0.7039], ["O", 0.3617, 0.7295, 0.6431], ["O", 0.497, 0.7735, 0.8732], ["O", 0.2895, 0.3948, 0.9186], ["Sr", 0.5045, 0.6958, 0.9279], ["O", 0.2834, 0.3756, 0.7287], ["O", 0.528, 0.538, 0.6429], ["Sr", 0.1494, 0.2799, 0.8253], ["O", 0.7215, 0.7646, 0.8376], ["O", 0.6872, 0.3437, 0.9618], ["O", 0.9689, 0.48, 0.6458], ["O", 0.9814, 0.167, 0.6883], ["O", 0.6373, 0.5792, 0.7977], ["Ta", 0.3632, 0.738, 0.7831], ["O", 0.8218, 0.1384, 0.644], ["Ta", 0.5284, 0.1441, 0.8896], ["O", 0.3542, 0.7245, 0.822], ["O", 0.0096, 0.2436, 0.7737], ["O", 0.5076, 0.0308, 0.6442], ["O", 0.5096, 0.1845, 0.8053], ["O", 0.6917, 0.9928, 0.6962], ["O", 0.951, 0.0364, 0.8131], ["O", 0.6655, 0.9824, 0.8175], ["O", 0.8206, 0.1866, 0.9622], ["O", 0.971, 0.6696, 0.69], ["Ta", 0.7051, 0.7463, 0.7721], ["O", 0.1416, 0.9809, 0.9096], ["O", 0.1675, 0.8789, 0.7924], ["Ta", 0.7877, 0.6328, 0.8262], ["O", 0.3565, 0.1906, 0.6446], ["O", 0.6853, 0.831, 0.6447], ["Ta", 0.345, 0.0603, 0.785], ["O", 0.6857, 0.6533, 0.7404], ["Ta", 0.1531, 0.4551, 0.9363], ["Ta", 0.5139, 0.1878, 0.6593], ["O", 0.3508, 0.2079, 0.9593], ["Sr", 0.5587, 0.0487, 0.7291], ["O", 0.1349, 0.3215, 0.9633], ["Sr", 0.4746, 0.4064, 0.7594], ["Ta", 0.4228, 0.3597, 0.9338], ["O", 0.7771, 0.9479, 0.7652], ["O", 0.2532, 0.6061, 0.9052], ["Ta", 0.71, 0.2606, 0.8163], ["O", 0.2198, 0.1205, 0.8003], ["O", 0.1383, 0.3445, 0.649], ["Ta", 0.651, 0.6605, 0.6708], ["O", 0.8052, 0.4545, 0.9111], ["O", 0.4851, 0.4968, 0.9629], ["O", 0.983, 0.336, 0.9158], ["O", 0.6275, 0.2053, 0.8551], ["O", 0.9759, 0.767, 0.84], ["O", 0.18, 0.7346, 0.8606], ["O", 0.869, 0.2436, 0.8235], ["Ta", 0.8205, 0.0066, 0.6713], ["O", 0.1555, 0.8439, 0.9607], ["Ta", 0.778, 0.6096, 0.9045], ["Ta", 0.0554, 0.935, 0.8132], ["O", 0.7402, 0.5701, 0.8646], ["Ta", 0.1469, 0.8753, 0.8775], ["Ta", 0.0154, 0.3587, 0.6803], ["O", 0.9962, 0.4774, 0.9591], ["Ta", 0.2927, 0.6538, 0.8658], ["O", 0.5053, 0.6615, 0.6923], ["O", 0.8828, 0.7826, 0.7921], ["O", 0.2164, 0.5979, 0.7609], ["O", 0.8258, 0.6568, 0.644], ["O", 0.8274, 0.8292, 0.6864], ["O", 0.1508, 0.0068, 0.8504], ["Sr", 0.2288, 0.2184, 0.6869], ["O", 0.1334, 0.979, 0.6968], ["O", 0.7221, 0.1839, 0.7784], ["O", 0.7815, 0.4543, 0.815], ["O", 0.6622, 0.1549, 0.9152], ["Ta", 0.0164, 0.8474, 0.9389], ["O", 0.1796, 0.5445, 0.686], ["O", 0.6792, 0.5176, 0.688], ["Ta", 0.6641, 0.8852, 0.8506], ["O", 0.1404, 0.844, 0.6444], ["O", 0.2901, 0.6131, 0.9605], ["O", 0.8402, 0.3578, 0.6902]]}, "structure_after_r2scan": {"lattice_angstrom": [[9.567, 5.524, 0.0], [-9.567, 5.524, 0.0], [0.0, 0.0, 46.335]], "sites_fractional": [["Ga", 0.9989, 0.4992, 0.6062], ["Ga", 0.1642, 0.8332, 0.6059], ["Ga", 0.9989, 0.9985, 0.6063], ["Ga", 0.1606, 0.3359, 0.609], ["Ga", 0.3355, 0.6717, 0.6054], ["Ga", 0.3327, 0.1681, 0.6039], ["Ga", 0.5011, 0.5032, 0.6043], ["Ga", 0.6681, 0.8329, 0.6048], ["Ga", 0.5004, 0.9994, 0.6049], ["Ga", 0.6707, 0.3381, 0.6021], ["Ga", 0.8326, 0.6678, 0.604], ["Ga", 0.8318, 0.1646, 0.605], ["N", 0.1655, 0.6665, 0.5924], ["N", 0.3322, 0.9996, 0.5917], ["N", 0.1655, 0.1703, 0.5934], ["N", 0.33, 0.5001, 0.5931], ["N", 0.5035, 0.8363, 0.5912], ["N", 0.5004, 0.3355, 0.5909], ["N", 0.6673, 0.6679, 0.5903], ["N", 0.8345, 0.9996, 0.5912], ["N", 0.6668, 0.1678, 0.591], ["N", 0.8366, 0.5035, 0.5907], ["N", 0.9992, 0.8343, 0.5911], ["N", 0.9977, 0.3332, 0.592], ["Ga", 0.1662, 0.6666, 0.55], ["Ga", 0.333, 0.9994, 0.5496], ["Ga", 0.1657, 0.1676, 0.5504], ["Ga", 0.3319, 0.4994, 0.5503], ["Ga", 0.5009, 0.8339, 0.5493], ["Ga", 0.4999, 0.3339, 0.549], ["Ga", 0.6671, 0.6672, 0.5489], ["Ga", 0.8337, 0.9997, 0.5496], ["Ga", 0.667, 0.1663, 0.5492], ["Ga", 0.8347, 0.5011, 0.549], ["Ga", 1.0, 0.8339, 0.5495], ["Ga", 0.0001, 0.3334, 0.55], ["N", 0.0, 0.5, 0.5357], ["N", 0.1667, 0.8333, 0.5357], ["N", 0.0, 0.0, 0.5357], ["N", 0.1667, 0.3333, 0.5357], ["N", 0.3333, 0.6667, 0.5357], ["N", 0.3333, 0.1667, 0.5357], ["N", 0.5, 0.5, 0.5357], ["N", 0.6667, 0.8333, 0.5357], ["N", 0.5, 0.0, 0.5357], ["N", 0.6667, 0.3333, 0.5357], ["N", 0.8333, 0.6667, 0.5357], ["N", 0.8333, 0.1667, 0.5357], ["Ga", 0.0, 0.5, 0.4934], ["Ga", 0.1667, 0.8333, 0.4934], ["Ga", 0.0, 0.0, 0.4934], ["Ga", 0.1667, 0.3333, 0.4934], ["Ga", 0.3333, 0.6667, 0.4934], ["Ga", 0.3333, 0.1667, 0.4934], ["Ga", 0.5, 0.5, 0.4934], ["Ga", 0.6667, 0.8333, 0.4934], ["Ga", 0.5, 0.0, 0.4934], ["Ga", 0.6667, 0.3333, 0.4934], ["Ga", 0.8333, 0.6667, 0.4934], ["Ga", 0.8333, 0.1667, 0.4934], ["N", 0.1667, 0.6667, 0.4796], ["N", 0.3333, 1.0, 0.4796], ["N", 0.1667, 0.1667, 0.4796], ["N", 0.3333, 0.5, 0.4796], ["N", 0.5, 0.8333, 0.4796], ["N", 0.5, 0.3333, 0.4796], ["N", 0.6667, 0.6667, 0.4796], ["N", 0.8333, 1.0, 0.4796], ["N", 0.6667, 0.1667, 0.4796], ["N", 0.8333, 0.5, 0.4796], ["N", 0.0, 0.8333, 0.4796], ["N", 1.0, 0.3333, 0.4796], ["Ga", 0.1667, 0.6667, 0.4374], ["Ga", 0.3333, 1.0, 0.4374], ["Ga", 0.1667, 0.1667, 0.4374], ["Ga", 0.3333, 0.5, 0.4374], ["Ga", 0.5, 0.8333, 0.4374], ["Ga", 0.5, 0.3333, 0.4374], ["Ga", 0.6667, 0.6667, 0.4374], ["Ga", 0.8333, 1.0, 0.4374], ["Ga", 0.6667, 0.1667, 0.4374], ["Ga", 0.8333, 0.5, 0.4374], ["Ga", 0.0, 0.8333, 0.4374], ["Ga", 1.0, 0.3333, 0.4374], ["N", 0.0, 0.5, 0.4236], ["N", 0.1667, 0.8333, 0.4236], ["N", 0.0, 0.0, 0.4236], ["N", 0.1667, 0.3333, 0.4236], ["N", 0.3333, 0.6667, 0.4236], ["N", 0.3333, 0.1667, 0.4236], ["N", 0.5, 0.5, 0.4236], ["N", 0.6667, 0.8333, 0.4236], ["N", 0.5, 0.0, 0.4236], ["N", 0.6667, 0.3333, 0.4236], ["N", 0.8333, 0.6667, 0.4236], ["N", 0.8333, 0.1667, 0.4236], ["Ga", 0.0, 0.5, 0.3813], ["Ga", 0.1667, 0.8333, 0.3813], ["Ga", 0.0, 0.0, 0.3813], ["Ga", 0.1667, 0.3333, 0.3813], ["Ga", 0.3333, 0.6667, 0.3813], ["Ga", 0.3333, 0.1667, 0.3813], ["Ga", 0.5, 0.5, 0.3813], ["Ga", 0.6667, 0.8333, 0.3813], ["Ga", 0.5, 0.0, 0.3813], ["Ga", 0.6667, 0.3333, 0.3813], ["Ga", 0.8333, 0.6667, 0.3813], ["Ga", 0.8333, 0.1667, 0.3813], ["N", 0.1667, 0.6667, 0.3675], ["N", 0.3333, 1.0, 0.3675], ["N", 0.1667, 0.1667, 0.3675], ["N", 0.3333, 0.5, 0.3675], ["N", 0.5, 0.8333, 0.3675], ["N", 0.5, 0.3333, 0.3675], ["N", 0.6667, 0.6667, 0.3675], ["N", 0.8333, 1.0, 0.3675], ["N", 0.6667, 0.1667, 0.3675], ["N", 0.8333, 0.5, 0.3675], ["N", 0.0, 0.8333, 0.3675], ["N", 1.0, 0.3333, 0.3675], ["H", 0.3333, 1.0, 0.3455], ["H", 0.1667, 0.1667, 0.3455], ["H", 0.3333, 0.5, 0.3455], ["H", 0.5, 0.8333, 0.3455], ["H", 0.6667, 0.6667, 0.3455], ["H", 0.6667, 0.1667, 0.3455], ["H", 0.8333, 0.5, 0.3455], ["H", 0.0, 0.8333, 0.3455], ["H", 1.0, 0.3333, 0.3455], ["Ga", 0.0005, 0.498, 0.9997], ["Ga", 0.1655, 0.8309, 0.0005], ["Ga", 0.9998, 0.9975, 0.0001], ["Ga", 0.1653, 0.33, 0.0019], ["Ga", 0.3271, 0.6569, 0.9988], ["Ga", 0.3363, 0.1713, 0.999], ["Ga", 0.5015, 0.5007, 0.0018], ["Ga", 0.6689, 0.8365, 0.9964], ["Ga", 0.5005, 0.9971, 0.0064], ["Ga", 0.6679, 0.334, 0.001], ["Ga", 0.8355, 0.6648, 0.9985], ["Ga", 0.8354, 0.1669, 0.0013], ["N", 0.1662, 0.6651, 0.0135], ["N", 0.3341, 0.0017, 0.013], ["N", 0.1676, 0.163, 0.0138], ["N", 0.3331, 0.4972, 0.0149], ["N", 0.4956, 0.8267, 0.0129], ["N", 0.5023, 0.3334, 0.0145], ["N", 0.6707, 0.6704, 0.0127], ["N", 0.8341, 0.9996, 0.0136], ["N", 0.6658, 0.165, 0.0147], ["N", 0.8358, 0.5002, 0.0139], ["N", 0.0, 0.8318, 0.0144], ["N", 0.9999, 0.3337, 0.0152], ["Ga", 0.1664, 0.6659, 0.0556], ["Ga", 0.3319, 0.0006, 0.0562], ["Ga", 0.1664, 0.1658, 0.0559], ["Ga", 0.3332, 0.4997, 0.0563], ["Ga", 0.4996, 0.8302, 0.0559], ["Ga", 0.5003, 0.3334, 0.0562], ["Ga", 0.6684, 0.6681, 0.0551], ["Ga", 0.8334, 0.9994, 0.0555], ["Ga", 0.668, 0.168, 0.0569], ["Ga", 0.8345, 0.5012, 0.0558], ["Ga", 0.9991, 0.8328, 0.0559], ["Ga", 0.0001, 0.334, 0.0565], ["N", 0.0, 0.5, 0.0699], ["N", 0.1667, 0.8333, 0.0699], ["N", 0.0, 0.0, 0.0699], ["N", 0.1667, 0.3333, 0.0699], ["N", 0.3333, 0.6667, 0.0699], ["N", 0.3333, 0.1667, 0.0699], ["N", 0.5, 0.5, 0.0699], ["N", 0.6667, 0.8333, 0.0699], ["N", 0.5, 0.0, 0.0699], ["N", 0.6667, 0.3333, 0.0699], ["N", 0.8333, 0.6667, 0.0699], ["N", 0.8333, 0.1667, 0.0699], ["Ga", 0.0, 0.5, 0.1121], ["Ga", 0.1667, 0.8333, 0.1121], ["Ga", 0.0, 0.0, 0.1121], ["Ga", 0.1667, 0.3333, 0.1121], ["Ga", 0.3333, 0.6667, 0.1121], ["Ga", 0.3333, 0.1667, 0.1121], ["Ga", 0.5, 0.5, 0.1121], ["Ga", 0.6667, 0.8333, 0.1121], ["Ga", 0.5, 0.0, 0.1121], ["Ga", 0.6667, 0.3333, 0.1121], ["Ga", 0.8333, 0.6667, 0.1121], ["Ga", 0.8333, 0.1667, 0.1121], ["N", 0.1667, 0.6667, 0.1259], ["N", 0.3333, 1.0, 0.1259], ["N", 0.1667, 0.1667, 0.1259], ["N", 0.3333, 0.5, 0.1259], ["N", 0.5, 0.8333, 0.1259], ["N", 0.5, 0.3333, 0.1259], ["N", 0.6667, 0.6667, 0.1259], ["N", 0.8333, 1.0, 0.1259], ["N", 0.6667, 0.1667, 0.1259], ["N", 0.8333, 0.5, 0.1259], ["N", 0.0, 0.8333, 0.1259], ["N", 1.0, 0.3333, 0.1259], ["Ga", 0.1667, 0.6667, 0.1682], ["Ga", 0.3333, 1.0, 0.1682], ["Ga", 0.1667, 0.1667, 0.1682], ["Ga", 0.3333, 0.5, 0.1682], ["Ga", 0.5, 0.8333, 0.1682], ["Ga", 0.5, 0.3333, 0.1682], ["Ga", 0.6667, 0.6667, 0.1682], ["Ga", 0.8333, 1.0, 0.1682], ["Ga", 0.6667, 0.1667, 0.1682], ["Ga", 0.8333, 0.5, 0.1682], ["Ga", 0.0, 0.8333, 0.1682], ["Ga", 1.0, 0.3333, 0.1682], ["N", 0.0, 0.5, 0.182], ["N", 0.1667, 0.8333, 0.182], ["N", 0.0, 0.0, 0.182], ["N", 0.1667, 0.3333, 0.182], ["N", 0.3333, 0.6667, 0.182], ["N", 0.3333, 0.1667, 0.182], ["N", 0.5, 0.5, 0.182], ["N", 0.6667, 0.8333, 0.182], ["N", 0.5, 0.0, 0.182], ["N", 0.6667, 0.3333, 0.182], ["N", 0.8333, 0.6667, 0.182], ["N", 0.8333, 0.1667, 0.182], ["Ga", 0.0, 0.5, 0.2242], ["Ga", 0.1667, 0.8333, 0.2242], ["Ga", 0.0, 0.0, 0.2242], ["Ga", 0.1667, 0.3333, 0.2242], ["Ga", 0.3333, 0.6667, 0.2242], ["Ga", 0.3333, 0.1667, 0.2242], ["Ga", 0.5, 0.5, 0.2242], ["Ga", 0.6667, 0.8333, 0.2242], ["Ga", 0.5, 0.0, 0.2242], ["Ga", 0.6667, 0.3333, 0.2242], ["Ga", 0.8333, 0.6667, 0.2242], ["Ga", 0.8333, 0.1667, 0.2242], ["N", 0.1667, 0.6667, 0.238], ["N", 0.3333, 1.0, 0.238], ["N", 0.1667, 0.1667, 0.238], ["N", 0.3333, 0.5, 0.238], ["N", 0.5, 0.8333, 0.238], ["N", 0.5, 0.3333, 0.238], ["N", 0.6667, 0.6667, 0.238], ["N", 0.8333, 1.0, 0.238], ["N", 0.6667, 0.1667, 0.238], ["N", 0.8333, 0.5, 0.238], ["N", 0.0, 0.8333, 0.238], ["N", 1.0, 0.3333, 0.238], ["H", 0.3333, 1.0, 0.26], ["H", 0.1667, 0.1667, 0.26], ["H", 0.3333, 0.5, 0.26], ["H", 0.5, 0.8333, 0.26], ["H", 0.6667, 0.6667, 0.26], ["H", 0.6667, 0.1667, 0.26], ["H", 0.8333, 0.5, 0.26], ["H", 0.0, 0.8333, 0.26], ["H", 1.0, 0.3333, 0.26], ["O", 0.4058, 0.9016, 0.7715], ["Ta", 0.8356, 0.5055, 0.6715], ["Ta", 0.8281, 0.3283, 0.9387], ["O", 0.2926, 0.3954, 0.7808], ["Ta", 0.018, 0.8458, 0.6719], ["Sr", 0.8486, 0.031, 0.9267], ["O", 0.6589, 0.8606, 0.9586], ["Ta", 0.849, 0.0906, 0.7894], ["O", 0.833, 0.7873, 0.9124], ["O", 0.516, 0.711, 0.7731], ["O", 0.4777, 0.2555, 0.9032], ["Ta", 0.3539, 0.6928, 0.6822], ["O", 0.5986, 0.5218, 0.9136], ["O", 0.7715, 0.9716, 0.8764], ["O", 0.2104, 0.4564, 0.8516], ["O", 0.9925, 0.9845, 0.6462], ["O", 0.0129, 0.7186, 0.9034], ["O", 0.4064, 0.1475, 0.7545], ["O", 0.3766, 0.9678, 0.8867], ["O", 0.6735, 0.3459, 0.643], ["Ta", 0.1724, 0.3852, 0.7508], ["O", 0.9909, 0.9741, 0.9602], ["O", 0.8689, 0.6732, 0.9593], ["O", 0.0347, 0.3572, 0.7207], ["O", 0.5067, 0.1904, 0.6981], ["O", 0.3748, 0.8346, 0.7041], ["O", 0.3612, 0.7253, 0.6431], ["O", 0.4908, 0.7438, 0.8699], ["O", 0.2987, 0.3917, 0.9193], ["Sr", 0.5097, 0.6886, 0.9267], ["O", 0.2828, 0.3619, 0.7239], ["O", 0.5271, 0.5335, 0.643], ["Sr", 0.1588, 0.2646, 0.8221], ["O", 0.7182, 0.7463, 0.8328], ["O", 0.6935, 0.3412, 0.9621], ["O", 0.9687, 0.4783, 0.6458], ["O", 0.9768, 0.1606, 0.688], ["O", 0.6345, 0.5567, 0.7919], ["Ta", 0.3582, 0.719, 0.7816], ["O", 0.8198, 0.135, 0.644], ["Ta", 0.543, 0.1414, 0.891], ["O", 0.3407, 0.7019, 0.8205], ["O", 0.0166, 0.2261, 0.7716], ["O", 0.5093, 0.0287, 0.6445], ["O", 0.5047, 0.1295, 0.8103], ["O", 0.6885, 0.9837, 0.6958], ["O", 0.9544, 0.0167, 0.8114], ["O", 0.6689, 0.9794, 0.8184], ["O", 0.8281, 0.1843, 0.9626], ["O", 0.9682, 0.6646, 0.6905], ["Ta", 0.703, 0.7324, 0.7691], ["O", 0.1497, 0.9777, 0.9116], ["O", 0.1645, 0.8583, 0.789], ["Ta", 0.7769, 0.6044, 0.8221], ["O", 0.3603, 0.1875, 0.6442], ["O", 0.6852, 0.8258, 0.6445], ["Ta", 0.3486, 0.0406, 0.7862], ["O", 0.6825, 0.651, 0.7356], ["Ta", 0.1598, 0.4515, 0.9362], ["Ta", 0.5165, 0.1857, 0.6597], ["O", 0.3597, 0.2071, 0.96], ["Sr", 0.5596, 0.0416, 0.7293], ["O", 0.1415, 0.3176, 0.9632], ["Sr", 0.4885, 0.3979, 0.7496], ["Ta", 0.4326, 0.3563, 0.9339], ["O", 0.7742, 0.9343, 0.7644], ["O", 0.2572, 0.5939, 0.9043], ["Ta", 0.7107, 0.2313, 0.8168], ["O", 0.2239, 0.0933, 0.8042], ["O", 0.1339, 0.3389, 0.6485], ["Ta", 0.6492, 0.6556, 0.6709], ["O", 0.8094, 0.4488, 0.9106], ["O", 0.4961, 0.4965, 0.9626], ["O", 0.9877, 0.3308, 0.9163], ["O", 0.6461, 0.2006, 0.8573], ["O", 0.9655, 0.719, 0.8316], ["O", 0.1806, 0.7224, 0.8621], ["O", 0.8794, 0.2285, 0.8224], ["Ta", 0.818, 0.001, 0.6708], ["O", 0.1591, 0.8392, 0.9612], ["Ta", 0.7832, 0.6013, 0.9012], ["Ta", 0.0486, 0.9013, 0.8114], ["O", 0.7344, 0.557, 0.862], ["Ta", 0.1681, 0.8712, 0.8816], ["Ta", 0.0128, 0.354, 0.68], ["O", 0.002, 0.4754, 0.9593], ["Ta", 0.2861, 0.632, 0.8638], ["O", 0.5023, 0.6558, 0.692], ["O", 0.8785, 0.766, 0.7878], ["O", 0.2163, 0.5775, 0.7589], ["O", 0.8258, 0.6534, 0.6441], ["O", 0.8274, 0.8249, 0.6859], ["O", 0.1261, 0.9542, 0.8515], ["Sr", 0.2158, 0.2057, 0.6824], ["O", 0.1313, 0.9722, 0.6972], ["O", 0.7255, 0.1662, 0.7778], ["O", 0.7631, 0.4208, 0.8137], ["O", 0.6732, 0.1501, 0.917], ["Ta", 0.0149, 0.8373, 0.9398], ["O", 0.1759, 0.5395, 0.6862], ["O", 0.6751, 0.5097, 0.6878], ["Ta", 0.6596, 0.8624, 0.8486], ["O", 0.1402, 0.839, 0.6446], ["O", 0.2953, 0.6105, 0.9602], ["O", 0.838, 0.3535, 0.6899]]}, "definitions": "The barrier for holes is the channel's valence edge less the insulator's, and that for electrons is the insulator's conduction edge less the channel's. By our own rule, the glass's valence edge passes over one filled level for every 20 anions, which in oxides usually puts it 0.2 to 0.7 eV under the highest, and with nitrogen can put it further. Its conduction edge passes over up to as many empty levels that are spread over fewer than ten atoms.", "run_times": ["r²SCAN and HSE06 on the channel's crystal (4 atoms): 11 s on 16 vCPUs (Intel Xeon).", "melt, quench and vibrations of the glass with PET-MAD, 6 runs (96 atoms): 1,939 to 2,238 s each on 4 vCPUs (AMD EPYC).", "r²SCAN relaxation of the glass in the DFT code, 6 runs (96 atoms): 175 to 608 s each on 16 vCPUs (AMD EPYC, Intel Xeon).", "levels of the glass in the DFT code, once with HSE06 and twice with dielectric-dependent PBE0, 6 runs (96 atoms): 215 to 542 s each on 16 vCPUs (AMD EPYC, Intel Xeon).", "melt and quench of the insulator on the channel with PET-MAD, 10 runs (273 atoms): 1,073 to 4,986 s each on 16 vCPUs (AMD EPYC).", "r²SCAN relaxation of the stack in the DFT code, 10 runs (363 atoms): 387 to 642 s each on 16 vCPUs (AMD EPYC, Intel Xeon)."]}